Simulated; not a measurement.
{"formula": "Al2S3", "space_group": "I4_1/amd", "property": "point defect", "of": {"defect": "S vacancy", "site": ["S", "16h", 0, 0.0072, 0.7496]}, "method": {"name": "DD-RSH-CAM supercell at one k-point, with the atoms held where r²SCAN left them after a search in PBEsol, and corrected for its size", "program": "VASP 6.6.1, with our DFT code for the band gap and the permittivities, and pydefect 0.10.1 for the correction", "known_error": "Seven anion vacancies' levels were 0.2 eV from measured ones on average."}, "notes": ["Only the nearest neighbours are listed, so longer bonds may be left out.", "The remaining notes are on the crystal's structure and ground state.", "The gap in r²SCAN is typically 20 to 30% too narrow, by our tests."], "caution": "Some of these results are doubtful; see the notes after them.", "structure": {"origin_choice": 2, "cell": {"a": 7.049, "c": 29.966}, "sites": [["Al", "8c", 0, 0, 0], ["Al", "8e", 0, 0.25, 0.2047], ["Al", "16h", 0, 0.0204, 0.6683], ["S", "16h", 0, 0.0072, 0.7496], ["S", "16h", 0, 0.013, 0.078], ["S", "16h", 0, 0.0192, 0.4131]], "relaxed_in": "r²SCAN", "starting_structure": "a calculated one from the Materials Project"}, "values": {"host_band_gap_eV": 3.07, "stable_charges": null, "transition_levels": [{"charges": "+2/0", "above_valence_band_eV": null, "below_conduction_band_eV": null}]}, "ground_state": {"method": "r²SCAN", "program": "our DFT code", "energy_above_hull_meV_per_atom": 0, "magnetic_order": "none"}, "notes_on_the_results": {"notes": ["Charges from +2 to 0 were calculated, in a supercell of 80 atoms whose images lie 10.0 Å apart. There, at one mean-value k-point, away from Γ, VASP relaxed ten defect structures with PBEsol, and then, with r²SCAN, the best at each charge that the defect held. A relaxation stops, often at its first step in the second functional, once it is predicted to gain under 4 meV more in the first or 8 meV in the second, and that gain is counted. One that runs out of steps may have up to 50 meV left. The size correction (after Kumagai and Oba) uses a static permittivity of 10.2 to 10.7 by axis. Of three sites it is on the one that is lowest at a charge of +2, by 0.08 and 1.18 eV in PBEsol. Its other charges were started only there, and on another site its levels may differ.", "VASP then ran DD-RSH-CAM on two of the defect's structures and on the perfect cell, with the atoms held. Those are the states that were stable in r²SCAN or might become so, and the hybrid hasn't tested any other charge. The valence-band top is the perfect cell's highest level, moved by r²SCAN's step from its k-point to the true top, and the gap of 3.1 eV is DD-RSH-CAM's by our DFT code. DD-RSH-CAM's share of exact exchange falls from 100% at short range to 18% at long range, which is the inverse of the crystal's electronic permittivity, and is half way between at 0.4 Å.", "As the Fermi level rises through the gap, the defect's charge seems to go from +2 to 0. (+2/0) isn't settled: at a charge of +1, the search for a trapped electron found only one that has at most a quarter of its orbital on any one atom, and whose depth this method can't give. Such a carrier can still be a small polaron that one atom shares with its neighbours. By r²SCAN or r²SCAN+rVV10, with the self-interaction taken out, most that we examined had over two thirds of their orbital on seven atoms. Whatever that state's energy, the charges +2 and 0 cross 2.17 eV above the valence-band top and 0.90 eV below the conduction-band bottom. The charge of 0 may not be stable at all, since the state at a charge of +1 may lie lower. No negative state was found to be stable in the gap.", "Counting from the valence-band top, the study from r²SCAN's energies, in HSE06's gap of 2.6 eV, has (+2/0) unsettled at 1.90 eV. Not all of that study's levels are settled.", "At a charge of +2, one Al atom nearby moves 2.1 Å away from the site, and then has 6 S at 2.42 to 2.48 Å. At a charge of 0, its 4 nearest Al (at first 2.27 to 2.46 Å away) move by up to 0.1 Å outwards and 0.5 Å inwards.", "No run was made at a negative charge, since the search stops where PBEsol shows no level of the defect's own for more electrons, so such a state isn't ruled out."]}, "run_times": {"this_property": ["Our DFT code, r²SCAN DFPT permittivity and Born charges with their ground state (40 atoms, 25 k-points, further k-points of its own for the field's response): 43 s on 16 vCPUs (AMD EPYC).", "Our DFT code, RPA@r²SCAN dielectric matrix at one q-point with its ground state (40 atoms, 9 k-points, 3,105 empty bands, 100 eV screening cutoff): 8.8 min on 16 vCPUs (AMD EPYC).", "Our DFT code, DD-RSH-CAM single point (40 atoms, 25 k-points): 1.7 min on 32 vCPUs (Intel Xeon).", "Our DFT code, DD-RSH-CAM's screened stand-in single point with band energies (40 atoms, 25 k-points, bands at 1 k-point): 2.9 min on 32 vCPUs (Intel Xeon).", "Our DFT code, r²SCAN single point (40 atoms, 25 k-points): 17 s on 4 vCPUs (AMD EPYC).", "Our DFT code, HSE06 single point with band energies (40 atoms, 25 k-points, bands at 1 k-point): 2.5 min on 32 vCPUs (AMD EPYC).", "Our DFT code, r²SCAN single point with band energies (40 atoms, 25 k-points, bands at 4 k-points): 9 s on 16 vCPUs (AMD EPYC).", "Our DFT code, r²SCAN DFPT Γ-point phonons, permittivity and Born charges with their ground state (40 atoms, 25 k-points, further k-points of its own for the field's response): 2.0 min on 16 vCPUs (AMD EPYC).", "pydefect, finite-size charge corrections, 13 runs: 2 to 5 s each on 4 vCPUs, summing to 34 s.", "Its runs, timed or not, include those on the perfect crystal, and the semilocal search for the defect's structures."]}}